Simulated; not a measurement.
{"formula": "HoCr4Al8", "space_group": "I4/mmm", "property": "Bader charges", "method": {"name": "r²SCAN, with Bader's analysis of the density", "program": "our DFT code", "known_error": "In our tests on ten compounds of lanthanides with 4f in the core, our DFT code's charge on the lanthanide was 0.03 to 0.08 e higher than VASP's, and no other element's differed by more."}, "notes": ["Sites are numbered by element in the order of the structure's list, and are given only where an element's atoms differ by 0.05 e or more.", "A Bader charge is not an oxidation state: in a salt it's usually smaller, and in an alloy it also counts how the atoms share the space.", "Our own script averages the atoms' charges, and gives any maximum of the density on a bond between two like atoms of a non-metal or metalloid to those atoms.", "Electrons between the atoms, as in an electride, count as an atom's unless the density has a maximum there.", "The remaining notes are on the crystal's structure and ground state.", "Ho is calculated as trivalent, with its 4f electrons held in the core, so their moment and levels are left out. Its PAW file is pslibrary's, regenerated with an added f projector that was set by agreement with VASP.", "r²SCAN can give a metal moments that are too large, or that the real one lacks, and can choose the wrong order."], "structure": {"cell": {"a": 8.995, "c": 5.184}, "sites": [["Ho", "2a", 0, 0, 0], ["Cr", "8f", 0.25, 0.25, 0.25], ["Al", "8i", 0.3483, 0, 0], ["Al", "8j", 0.275, 0.5, 0]], "relaxed_in": "r²SCAN", "starting_structure": "a calculated one from the Materials Project"}, "values": {"mean_charges_e": {"Ho": 1.5, "Cr": -0.54, "Al": 0.08}, "charges_of_unlike_sites_e": {"Al1": 0.15, "Al2": 0.01}, "mean_basin_volumes_Å3": {"Ho": 17.0, "Cr": 16.8, "Al": 15.7}}, "ground_state": {"method": "r²SCAN", "program": "our DFT code", "energy_above_hull_meV_per_atom": 0, "magnetic_order_without_4f_moments": "antiferromagnetic"}, "run_times": {"this_property": ["Our DFT code, r²SCAN single point with Bader charges (26 atoms, 250 k-points, spin-polarised): 53 s on 16 vCPUs (AMD EPYC)."]}}